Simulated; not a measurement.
{"formula": "Y4RuTe3", "space_group": "Cmmm", "property": "orbital make-up of the electronic states", "method": {"name": "r²SCAN+rVV10, with Löwdin's projections of the states", "program": "our DFT code", "known_error": "In our tests on 61 crystals, our DFT code and VASP agreed within 0.05 eV on a centre and 1 point on a share nine times in ten, but another choice of orbitals often changes a share by 10 to 60% of itself, and typically moves a centre by 0.1 eV, or by 0.3 for an early metal's d and 0.7 for a metal's p."}, "notes": ["Our DFT code projects the states on free atoms' orbitals, made orthogonal by Löwdin's method, and our own script averages over energy, so counts and shares are approximate.", "A shell's centre is the mean energy of the middle 80% of its filled states, over all its element's atoms, and its marks are the means around their 10% and 90% points. Its count includes its share of the bonds, so a formally empty shell has one too.", "Energies are from the Fermi level, and states are counted down to −12 eV, or −17 for Y 4d, Te 5s and Te 5p. A shell may have gaps between its marks, so its centre is a mean and needn't be a level. Weight in a distant band can pull a mark far out, and the centre too.", "Densities of states are of both spins, and are converged to about 5%, except beside narrow peaks and in dips. Those at the Fermi level are averaged over about 0.1 eV, so beside a steep edge they take in its tail.", "The rest of the states lies in shells that aren't named, such as most elements' outer s, or in no orbital, as between the atoms. Most metals' empty p shells aren't projected on, so their neighbours' counts and shares take in part of that weight.", "The d shell of Y is wide enough to take in part of the neighbours' states, so its weight in the filled states and at the Fermi level can be too high.", "These states are calculated without spin–orbit coupling, which would split Te 5p."], "values": {"filled_shells": {"Y 4d": {"electrons_per_atom": 2.0, "centre_eV": -2.78, "lower_mark_eV": null, "upper_mark_eV": -0.3}, "Ru 4d": {"electrons_per_atom": 7.6, "centre_eV": -1.92, "lower_mark_eV": -2.6, "upper_mark_eV": -1.3}, "Te 5s": {"electrons_per_atom": 1.7, "centre_eV": -12.2, "lower_mark_eV": -12.8, "upper_mark_eV": -11.1}, "Te 5p": {"electrons_per_atom": 4.6, "centre_eV": -3.84, "lower_mark_eV": -5.2, "upper_mark_eV": -2.2}}, "states_at_the_fermi_level_per_eV_per_atom": 0.62, "mean_states_per_eV_per_atom_in_ranges_from_the_fermi_level": {"−1.5 to 0 eV": 0.32, "−0.3 to 0 eV": 0.54, "0 to 0.3 eV": 0.65, "0 to 1.5 eV": 0.51}, "shares_at_the_fermi_level_percent": {"Y 4d": 71, "Ru 4d": 7, "Te 5p": 6, "the rest": 16}, "states_at_the_fermi_level_per_eV_per_atom_of_its_element": {"Y 4d": 0.87, "Ru 4d": 0.33, "Te 5s": 0.007, "Te 5p": 0.099}}, "structure": {"cell": {"a": 8.881, "b": 12.221, "c": 4.159}, "sites": [["Y", "4g", 0.2768, 0, 0], ["Y", "4j", 0, 0.2864, 0.5], ["Ru", "2c", 0.5, 0, 0.5], ["Te", "2d", 0, 0, 0.5], ["Te", "4e", 0.25, 0.25, 0]], "relaxed_in": "r²SCAN+rVV10", "starting_structure": "a calculated one from the Alexandria database"}, "ground_state": {"method": "r²SCAN+rVV10", "program": "our DFT code", "energy_above_hull_meV_per_atom": 75, "magnetic_order": "none"}, "notes_on_the_results": {"notes": ["Part of Y 4d lies far down, among the s bands, which pull its lower mark down to −7.3 eV, so that isn't given as a value.", "Within 1.5 eV of the Fermi level the density of states, per eV and atom and averaged over about 0.1 eV, is highest (1.15) at the lower end of that range. Within 1.5 eV of the Fermi level it is lowest (0.091) at −0.80 eV."]}, "run_times": {"this_property": ["Our DFT code, r²SCAN+rVV10 single point with density of states (8 atoms, 225 k-points, 1,296-point k-mesh for the density of states): 25 s on 16 vCPUs (AMD EPYC)."]}}